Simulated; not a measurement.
{"formula": "C14H10O2", "space_group": "P-1", "property": "refractive index and optical absorption", "method": {"name": "r²SCAN+rVV10 by independent particles, moved to HSE06's gap, without excitons, local fields, phonons or spin–orbit coupling", "program": "dft", "known_error": "In our tests on three crystals of molecules or rare-gas atoms the refractive index was 6 to 9% too high, partly because their relaxed cells are denser than the measured ones."}, "notes": ["Local fields, which are strong in a molecule or a molecular ion, would lower the index most along its bonds, and can halve the birefringence, though they hardly changed a carbonate's.", "The onsets rest on HSE06's gap, which is too narrow in such crystals, and leave out excitons, which lower a real edge and so take back much of that error, or reverse it. In our two tests, that gap lay 0.3 and 0.4 eV above the measured edge of absorption.", "Coordinates of k are in the reciprocal axes of the conventional cell."], "caution": "The crystal's structure or ground state is in some doubt; see the notes after the results.", "values": {"refractive_index_at_long_wavelengths": 1.91, "electronic_permittivity": 3.65, "refractive_index_at_589_nm": 2.01, "refractive_index_at_589_nm_by_polarisation": {"nearly perpendicular to the bc plane": 1.57, "at 55° from b": 2.18, "at 34° from c": 2.21}, "birefringence_at_long_wavelengths": 0.533, "birefringence_at_589_nm": 0.633, "abbe_number": 11, "onset_of_direct_absorption_at_1_per_μm_eV": 3.11, "onset_above_band_gap_eV": 0.28, "onset_of_direct_absorption_at_10_per_μm_eV": 3.73, "direct_absorption_at_589_nm_per_μm": 0, "efficiency_of_an_ideal_solar_cell_0.5_μm_thick_by_direct_absorption_percent": 3.8}, "structure": {"cell": {"a": 7.22, "b": 8.796, "c": 9.162, "alpha": 68.99, "beta": 84.75, "gamma": 61.31}, "sites": [["C", "2i", 0.1917, 0.3566, 0.2246], ["C", "2i", 0.2229, 0.1788, 0.3482], ["C", "2i", 0.2315, 0.2585, 0.5949], ["C", "2i", 0.2322, 0.1484, 0.5071], ["C", "2i", 0.2431, 0.0323, 0.3052], ["C", "2i", 0.2453, 0.1387, 0.7743], ["C", "2i", 0.253, 0.9793, 0.6186], ["C", "2i", 0.258, -0.0332, 0.7766], ["C", "2i", 0.2642, 0.867, 0.4137], ["C", "2i", 0.268, 0.8357, 0.5762], ["C", "2i", 0.2731, 0.8097, 0.8974], ["C", "2i", 0.2833, 0.6765, 0.7001], ["C", "2i", 0.2839, 0.6667, 0.8541], ["C", "2i", 0.28, 0.7897, 0.0659], ["H", "2i", 0.0417, 0.4731, 0.2317], ["H", "2i", 0.148, 0.91, 0.0848], ["H", "2i", 0.1912, 0.3497, 0.1081], ["H", "2i", 0.2733, 0.6651, 0.1417], ["H", "2i", 0.2398, 0.055, 0.1808], ["H", "2i", 0.2789, 0.7585, 0.3756], ["H", "2i", 0.2911, 0.5628, 0.6736], ["H", "2i", 0.294, 0.5436, 0.9467], ["H", "2i", 0.3176, 0.3858, 0.241], ["H", "2i", 0.4257, 0.7823, 0.1016], ["O", "2i", 0.2269, 0.4079, 0.5502], ["O", "2i", 0.244, 0.19, 0.8814]], "relaxed_in": "r²SCAN+rVV10", "starting_structure": "a measured one from the Crystallography Open Database"}, "ground_state": {"method": "r²SCAN+rVV10", "program": "dft", "energy_above_hull_meV_per_atom": 193, "magnetic_order": "none"}, "notes_on_the_results": {"notes": ["Every transition is moved up by 0.92 eV, which makes the least direct gap 2.90 eV, as in HSE06. The band gap in HSE06 is 2.83 eV, and without phonons nothing is absorbed between the two.", "The transition across r²SCAN+rVV10's least direct gap, at a point near k = (0.32, 0.64, 0.45), is forbidden or nearly so: its Kane energy 2|p|²/m is under 0.01 eV. The first transition at that point whose mean Kane energy is 1 eV or more lies 1.70 eV higher.", "Some polarisation reaches 1 per μm at 2.97 eV, and at 3.31 eV all of them do, a spread of 0.34 eV. The first polarisation lies at 40° from c and the last at 58° from b, 43° apart. In between, the strongest absorption falls back to 0.57 per μm, at 3.07 eV.", "Up to 10 eV, the mean ε₂, smoothed by 0.1 eV, has 6 peaks, of which the lowest in energy and the most prominent are 0.70 at 3.3 eV, 3.4 at 3.9 eV, 5.6 at 4.6 eV and 5.2 at 5.4 eV.", "Sunlight (AM1.5G) offers 2.9 mA/cm² above the band gap of 2.83 eV, of which a film 500 nm thick on a mirror, with no reflection at its front, absorbs 1.6 by direct transitions. With only the radiative loss of a perfect absorber with that gap, a film's efficiency would be 3.8%.", "The remaining notes are on the crystal's structure and ground state.", "The crystal's relaxation moved far from the starting structure.", "Its volume ends 10% smaller and its cell's c ends 7% shorter than in the measured structure from which it began. The calculation leaves out thermal and zero-point expansion.", "In our tests on crystals of molecules, so narrow a gap in r²SCAN+rVV10 was typically 25 to 40% narrower than HSE06's, which may itself be too narrow."]}, "run_times": {"this_property": ["HSE06 single point with band energies (52 atoms, 24 k-points, bands at 6 k-points): 37 s on 32 vCPUs (Intel Xeon).", "r²SCAN+rVV10 single point with independent-particle optics (52 atoms, 48 k-points, 198 bands, k·p interpolation between the k-points): 47 s on 16 vCPUs (Intel Xeon).", "r²SCAN+rVV10 single point with independent-particle optics (52 atoms, 48 k-points, 1 k-point for the optics, 67 empty bands): 29 s on 16 vCPUs (Intel Xeon).", "Together these used 40 vCPU-minutes."]}}